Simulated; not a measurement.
{"formula": "Fe3Ga", "space_group": "P6_3/mmc", "property": "vacancy", "of": {"defect": "Ga vacancy", "charge": 0}, "method": {"name": "r²SCAN supercell, relaxed in a fixed cell", "program": "dft", "known_error": "In 25 pure metals the vacancy's energy was 0.3 eV from the measured one on average and up to 1.1 eV off; no alloy or metallic compound was checked, and of magnetic compounds only two oxides, whose O vacancies were 0.3 and 0.9 eV too high."}, "notes": ["It is in a ferromagnetic supercell of 64 atoms that repeats every 9.9 Å.", "In the compound the chemical potential of Ga is at most its element's, and wherever it is lower, the vacancy costs less by as much.", "The remaining notes are on the crystal's structure and ground state.", "A real form can lie above another if it is made at high pressure or temperature. DFT can also misrank two forms, as r²SCAN puts rutile above anatase, and hcp Co above bcc.", "r²SCAN puts the magnetic metals Cr, Fe and Co too low in energy beside many of their compounds, so one that has been made can seem unstable, most of all where that element is among its competing phases.", "r²SCAN can give a metal moments that are too large, or that the real one lacks, and can choose the wrong order."], "values": {"formation_energy_with_its_atom_put_in_its_element_eV": 2.55, "the_same_with_no_atom_moved_eV": 2.72, "element_as": "α-Ga (space group Cmce)", "change_of_net_moment_muB": 2.0}, "structure": {"cell": {"a": 5.163, "c": 4.228}, "sites": [["Fe", "6h", 0.8405, 0.681, 0.25], ["Ga", "2c", "1/3", "2/3", 0.25]], "relaxed_in": "r²SCAN", "starting_structure": "a calculated one from the Materials Project"}, "ground_state": {"method": "r²SCAN", "program": "dft", "energy_above_hull_meV_per_atom": 38, "magnetic_order": "ferromagnetic"}, "notes_on_the_results": {"notes": ["Relaxing moves the nearest atoms: 12 Fe by between 0.18 Å inwards and 0.02 Å outwards.", "A learned potential (PET-OMat) gave DFT its first guess, and found no other low minimum by pushing the atoms around this vacancy.", "The remaining notes are on the crystal's structure and ground state.", "The crystal lies 38 meV per atom above another structure of this formula, a measured one (COD 1525358) in space group Pm-3m."]}, "run_times": {"this_property": ["The learned potential PET-OMat, relaxations of a supercell with a vacancy (63 atoms, 1 defect position): 27 s on 16 vCPUs (AMD EPYC).", "r²SCAN relaxation in a fixed cell, 2 runs (3×3×3 k-mesh, spin-polarised): 3.7 min (64 atoms, 5 steps) and 4.5 min (63 atoms, 8 steps) on 16 vCPUs (AMD EPYC).", "r²SCAN single point, 2 runs (8 atoms, spin-polarised): 22 s (216 k-points) and 41 s (1,728 k-points) on 4 vCPUs (Intel Xeon).", "r²SCAN single point, 2 runs (63 atoms, spin-polarised): 2.8 min (3×3×3 k-mesh) and 9.4 min (6×6×6 k-mesh) on 16 vCPUs.", "Together these used 5.6 vCPU-hours.", "Its runs, timed or not, include those on the perfect crystal, but not any shared ones behind its element's energy."]}}